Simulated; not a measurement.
{"formula": "LaAu2O4", "space_group": "I4_1/a", "property": "band gap", "method": {"name": "HSE06, without phonons or spin–orbit coupling, but for the values that name the coupling", "program": "dft", "known_error": "We have no test on such magnets, and in our tests on 44 magnetic insulators of 3d metals HSE06 missed the measured gap by 0.7 eV on average."}, "notes": ["HSE06's band edges were sought on its k-mesh, at points where the ground state's bands lie at or near their edges, and where its own levels pointed to a narrower gap. So a place that symmetry doesn't fix is usually taken from those bands, and is only rough.", "That is with the moments along c, and is only an estimate, since a magnet's band edges may be other states in the two methods.", "Coordinates of k are in the reciprocal axes of the conventional cell.", "The remaining notes are on the crystal's structure and ground state.", "r²SCAN can choose the wrong magnetic order, or give one to a crystal that really has none."], "caution": "The crystal's structure or ground state is in some doubt; see the notes after the results.", "values": {"band_gap_eV": 1.87, "gap_type": "indirect", "valence_top_at": "zone-boundary point k = (0.5, 0, 0.5)", "conduction_bottom_at": "near k = (0.25, 0, 0.5)", "least_direct_gap_eV": 1.91, "least_direct_gap_at": "near k = (0.25, 0, 0.5)", "band_gap_with_spin_orbit_eV": 1.8, "sizes_of_the_largest_moments_within_atomic_spheres_μB": {"Au": 0.49, "O": 0.12}}, "structure": {"origin_choice": 2, "cell": {"a": 6.181, "c": 10.34}, "sites": [["La", "4a", 0, 0.25, 0.125], ["Au", "8d", 0, 0, 0.5], ["O", "16f", 0.1539, 0.0516, 0.3233]], "relaxed_in": "r²SCAN", "starting_structure": "a calculated one from the Alexandria database"}, "ground_state": {"method": "r²SCAN", "program": "dft", "energy_above_hull_meV_per_atom": 56, "band_gap_eV": 0.74, "band_gap_with_spin_orbit_eV": 0.67, "magnetic_order": "antiferromagnetic"}, "notes_on_the_results": {"notes": ["The gap with spin–orbit coupling is HSE06's, less the 0.07 eV that the coupling takes from the gap in r²SCAN on this structure.", "The remaining notes are on the crystal's structure and ground state.", "In its magnetic order, a distortion strains the crystal by up to 2.1% and shifts atoms by up to 0.08 Å, which is averaged out in the structure that is given."]}, "run_times": {"this_property": ["HSE06 single point with band energies (14 atoms, 32 k-points, bands at 7 k-points, spin-polarised): 67 s on 16 vCPUs (Intel Xeon)."]}}